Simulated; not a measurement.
{"formula": "Pb3O4", "space_group": "P4_2/mbc", "property": "Seebeck coefficient against doping and temperature", "of": {"carriers": "holes"}, "method": {"name": "Boltzmann equation at a constant relaxation time, on r²SCAN's bands with spin–orbit coupling", "program": "The DFT code and BoltzTraP2 26.3.1", "known_error": "In our only tests with gaps over 1 eV in r²SCAN, on three oxides and TiCoSb, whose gaps reach 2.2 eV, it fell short of all 14 measured coefficients, typically by a third. Our checks add no k-points between the lines that a note describes, so a value can occasionally be off by several times what they show, above all where many bands cross near an edge, as in a supercell."}, "notes": ["Each mass is that of one parabolic band with as many holes and the same conductivity or Seebeck coefficient.", "The values without an axis are for grains of all orientations side by side.", "While one sign of carrier conducts, the coefficient depends on how the relaxation time changes with energy, and not on its length. The second set of values has scattering in proportion to the density of states, which in doped crystals missed measurements by more, nearly always falling short, and sometimes had the wrong sign.", "The highest power factor is sought among the dopings of 10¹⁷ to 10²¹ per cm³ that give the coefficient the carriers' own sign, and leave the Fermi level within 0.5 eV of the gap.", "Doping only moves the Fermi level in the static crystal's bands, which is crude at 10²¹ per cm³. Phonon drag and polarons are left out, and whether the crystal can be so doped or so heated isn't calculated.", "The remaining notes are on the crystal's structure and ground state.", "The gap in r²SCAN is typically 20 to 30% too narrow, by our tests."], "values": {"net_doping_per_cm3": [1e+18, 1e+19, 1e+20, 1e+21], "seebeck_coefficient_microvolt_per_K": {"300 K": [646, 449, 258, 96], "600 K": [729, 530, 333, 142], "900 K": [760, 563, 365, 167]}, "seebeck_coefficient_with_scattering_by_density_of_states_microvolt_per_K": {"300 K": [578, 381, 195, 83], "600 K": [688, 490, 295, 118], "900 K": [695, 534, 337, 146]}, "seebeck_coefficient_by_axis_microvolt_per_K": {"a": {"300 K": [638, 440, 249, 97], "600 K": [730, 532, 335, 149], "900 K": [767, 571, 373, 177]}, "c": {"300 K": [660, 462, 270, 94], "600 K": [727, 528, 330, 132], "900 K": [749, 552, 354, 151]}}, "conductivity_over_relaxation_time_1e18_per_ohm_m_s": {"300 K": [0.016, 0.16, 1.5, 12], "600 K": [0.013, 0.13, 1.3, 11], "900 K": [0.011, 0.11, 1.1, 9.9]}, "conductivity_over_relaxation_time_by_axis_1e18_per_ohm_m_s": {"a": {"300 K": [0.014, 0.14, 1.4, 10], "600 K": [0.011, 0.11, 1.1, 10], "900 K": [0.0098, 0.098, 0.97, 9.0]}, "c": {"300 K": [0.019, 0.19, 1.9, 17], "600 K": [0.016, 0.16, 1.6, 14], "900 K": [0.013, 0.13, 1.3, 12]}}, "undoped_seebeck_coefficient_microvolt_per_K": {"900 K": -571}, "undoped_seebeck_coefficient_with_scattering_by_density_of_states_microvolt_per_K": {"900 K": -817}, "undoped_seebeck_coefficient_by_axis_microvolt_per_K": {"a": {"900 K": -602}, "c": {"900 K": -510}}, "undoped_conductivity_over_relaxation_time_1e18_per_ohm_m_s": {"900 K": 0.00091}, "undoped_conductivity_over_relaxation_time_by_axis_1e18_per_ohm_m_s": {"a": {"900 K": 0.00091}, "c": {"900 K": 0.00091}}, "undoped_carriers_of_each_sign_per_cm3": {"900 K": 1.3e+16}, "fermi_level_below_the_valence_band_top_eV": {"300 K": [-0.13, -0.07, -0.01, 0.09], "600 K": [-0.32, -0.2, -0.08, 0.07], "900 K": [-0.53, -0.35, -0.17, 0.04]}, "conductivity_mass_in_electron_masses": {"300 K": [1.8, 1.8, 1.9, 2.3], "600 K": [2.2, 2.2, 2.2, 2.5], "900 K": [2.6, 2.6, 2.6, 2.8]}, "seebeck_mass_in_electron_masses": {"300 K": [3.3, 3.3, 3.4, 3.4], "600 K": [3.1, 3.1, 3.1, 2.8], "900 K": [2.7, 2.7, 2.6, 2.4]}, "highest_power_factor_over_relaxation_time_1e10_W_per_m_K2_s": {"300 K": 13, "600 K": 24, "900 K": 28}, "doping_at_that_power_factor_per_cm3": {"300 K": 4e+20, "600 K": 7e+20, "900 K": 8e+20}, "seebeck_coefficient_at_that_power_factor_microvolt_per_K": {"300 K": 151, "600 K": 176, "900 K": 187}, "gap_of_these_bands_eV": 1.48}, "structure": {"cell": {"a": 8.902, "c": 6.631}, "sites": [["Pb", "4d", 0, 0.5, 0.25], ["Pb", "8h", 0.1453, 0.1641, 0], ["O", "8g", 0.3289, 0.8289, 0.25], ["O", "8h", 0.0945, 0.6342, 0]], "relaxed_in": "r²SCAN", "starting_structure": "a measured one from the Crystallography Open Database"}, "ground_state": {"method": "r²SCAN", "program": "dft", "energy_above_hull_meV_per_atom": 0, "magnetic_order": "none"}, "notes_on_the_results": {"notes": ["The bands have a gap of 1.48 eV, against a gap of 1.52 eV without spin–orbit coupling.", "Within 0.3 eV of their top, the valence bands have maxima at M (one valley, shared by 2 bands) and at Γ (one valley, 0.09 eV lower). Valleys with a barrier of under 15 meV between them count as one. Where two bands cross, the interpolation can make the crossing look like a valley.", "The sums count the calculated bands' states within 1.2 eV of the band edges, with BoltzTraP2's limit on the Fermi function's argument (fd._FD_XMAX) set to 60. For the second set, our script finds the mean squared velocity at each energy in bins of 0.005 meV, on up to eight randomly shifted k-meshes.", "BoltzTraP2 interpolated the bands from 211 k-points that symmetry leaves distinct, and misses further points near the edges by about 1 meV. The crystal's lattice planes lie up to 8.9 Å apart, so each k-point near a band edge was put on a line of 12 across the zone, at right angles to those planes. As a check, the sums were repeated with lines of half as many, with other random shifts. That changes the given tables of Seebeck coefficients and conductivities by 2% or less, with a coefficient's size taken as at least 86 μV/K and at most 500.", "At 900 K and light doping, the undoped crystal's own electrons and holes shrink the second set's values. Those values then hang on the gap.", "The undoped values hang on the gap, and the coefficient above all on the assumption that electrons and holes have the same relaxation time. At 900 K they hold only for a perfect crystal, since a real one's defects can outnumber so few carriers. At 300 and 600 K so few carriers cross the gap that they aren't given."]}, "run_times": {"this_property": ["r²SCAN+SOC single point with band energies, 4 runs (28 atoms, 16 k-points): from 37 s (bands at 15 k-points) to 8.9 min (bands at 120 k-points) on 16 vCPUs, summing to 14 min.", "BoltzTraP2, band interpolation and Boltzmann transport, 2 runs (28 atoms, 13 bands): 9 s (154 irreducible k-points) and 10 s (211 irreducible k-points) on 4 vCPUs (AMD EPYC).", "BoltzTraP2, band interpolation and search for valleys (28 atoms, 13 bands, 97 irreducible k-points): 2 s on 4 vCPUs (AMD EPYC).", "Together these used 3.7 vCPU-hours."]}}